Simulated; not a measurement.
{"formula": "Zr4Co2In4Sn", "space_group": "P2/m", "property": "surface energy and work function", "of": {"face": "(1 0 -1)", "termination": "In, with In at 1.34 Å beneath it as cut"}, "method": {"name": "r²SCAN on a slab", "program": "dft", "known_error": "In our r²SCAN tests on four faces of Fe and Ni, work functions were 0.25 to 1.0 eV too low, and Fe's mean surface energy matched measurement; other magnets' are untested."}, "notes": ["The slab was started in the crystal's magnetic order, and no other was tried at the face.", "The surface stress is rough: in our test on one face of a metal, it went from 0.8 to 1.9 N/m with the mesh and the thickness.", "The moments are sizes, for each element's outermost atoms, however deep those lie. Each is within a sphere whose radius is about 0.4 of its atom's shortest bond, so a change in that bond at the face changes the value by that alone.", "The cut isn't flat, but goes round some atoms.", "The cut breaks 21.6 Zr–In (3.21 to 3.23 Å), 10.8 In–In (3.19 to 3.45 Å) and 5.4 In–Sn (2.99 Å) bonds per nm², for the two new faces together.", "The slab is bare and stoichiometric. A learned potential (PET-OMat) chose its cut and starting positions, from which r²SCAN relaxed it. A reconstruction may have been missed, and no other thickness was tried.", "The values leave out spin–orbit coupling.", "The remaining notes are on the crystal's structure and ground state.", "r²SCAN puts the magnetic metals Cr, Fe and Co too low in energy beside many of their compounds, so one that has been made can seem unstable, most of all where that element is among its competing phases.", "r²SCAN can give a metal moments that are too large, or that the real one lacks, and can choose the wrong order."], "values": {"surface_energy_J_per_m2": 1.1, "work_function_eV": 4.52, "tensile_surface_stress_averaged_over_directions_N_per_m": 1.4, "outer_atoms_move_out_from_slab_middle_A": {"In": -0.03}, "moment_within_spheres_of_topmost_atoms_μB": {"Co": 0.96}, "their_moment_within_spheres_in_the_crystal_μB": {"Co": 1.24}}, "structure": {"cell": {"a": 7.446, "b": 3.258, "c": 9.246, "beta": 95.11}, "sites": [["Zr", "2m", 0.2948, 0, 0.559], ["Zr", "2m", 0.3144, 0, 0.149], ["Co", "2n", 0.4259, 0.5, 0.3667], ["In", "2n", 0.042, 0.5, 0.3315], ["In", "2n", 0.3415, 0.5, 0.8522], ["Sn", "1b", 0, 0.5, 0]], "relaxed_in": "r²SCAN", "starting_structure": "a calculated one, made by putting other elements into a structure from the Materials Project or the Crystallography Open Database and relaxing it with the learned potential PET-OMat", "slab": {"atoms": 44, "thickness_A": 12.1, "surface_cell": {"a": 3.26, "b": 22.68, "gamma": 90.0}}}, "ground_state": {"method": "r²SCAN", "program": "dft", "energy_above_hull_meV_per_atom": 22, "magnetic_order": "antiferromagnetic"}, "run_times": {"this_property": ["The learned potential PET-OMat, first guess at the structure, which DFT may not use (22 atoms): 10 s on 4 vCPUs (AMD EPYC).", "The learned potential PET-OMat, screening and relaxations of candidate slabs, 3 runs (at most 96 atoms): from 55 s (1 face) to 3.1 min (12 faces) on 16 vCPUs, summing to 5.0 min.", "r²SCAN relaxation in a fixed cell, 7 runs (spin-polarised, cell with vacuum): from 92 s (22 atoms, 48 k-points, 5 steps) to 4.8 min (44 atoms, 36 k-points, 5 steps) on 16 vCPUs, summing to 19 min.", "r²SCAN single point, 9 runs (spin-polarised): from 81 s (22 atoms, 544 k-points) to 7.2 min (44 atoms, 68 k-points, cell with vacuum) on 16 vCPUs, summing to 30 min.", "Together these used 14 vCPU-hours.", "These runs were for 5 cuts of its faces together."]}}